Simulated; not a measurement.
{"formula": "CeRuSi", "space_group": "P4/nmm", "property": "a calculation that gave no result", "of": {"calculation": "magnetocrystalline anisotropy", "settings": {"functional": "r2SCAN", "self-consistent": false}}, "method": {"name": "magnetocrystalline anisotropy, for the crystal as relaxed in r²SCAN", "program": "dft"}, "notes": ["The remaining notes are on the crystal's structure and ground state.", "A real form can lie above another if it is made at high pressure or temperature. DFT can also misrank two forms, as r²SCAN puts rutile above anatase, and hcp Co above bcc.", "r²SCAN leaves the 4f electron of trivalent Ce at the Fermi level, which can make an insulator a metal. A partly filled 4f shell has several states in r²SCAN, and a calculation can end in one that is up to 0.1 eV per atom above the lowest.", "r²SCAN can give a metal moments that are too large, or that the real one lacks, and can choose the wrong order."], "caution": "The crystal's structure or ground state is in some doubt; see the notes after the results.", "structure": {"origin_choice": 2, "cell": {"a": 4.212, "c": 6.9}, "sites": [["Ce", "2c", 0.25, 0.25, 0.3201], ["Ru", "2a", 0.75, 0.25, 0], ["Si", "2c", 0.25, 0.25, 0.8262]], "relaxed_in": "r²SCAN", "starting_structure": "a measured one from the Crystallography Open Database"}, "ground_state": {"method": "r²SCAN", "program": "dft", "energy_above_hull_meV_per_atom": 9, "magnetic_order": "ferromagnetic", "kind_of_order_is_decided_in_this_method": false}, "notes_on_the_results": {"notes": ["The anisotropy is not settled, since the spins' response to spin–orbit coupling could not be solved.", "The remaining notes are on the crystal's structure and ground state.", "The crystal lies 9 meV per atom above another structure of this formula, one built by analogy with a form of TbRuSi, in space group Pnma.", "The magnetic order is undecided, since the lowest states are too close to rank with confidence."]}, "run_times": {"this_calculation": ["r²SCAN single point with force-theorem magnetic anisotropy, stopped by an error (6 atoms, 432 k-points, spin-polarised): 36 s on 16 vCPUs (AMD EPYC)."]}}